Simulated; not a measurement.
{"formula": "Sc4InAlN2", "space_group": "P-6m2", "property": "plasma frequency and Fermi velocity", "method": {"name": "r²SCAN", "program": "The DFT code and BoltzTraP2 26.3.1", "known_error": "In our tests on 28 metals, its plasma frequencies missed the measured ones by 13% in the median and were mostly too high, most of all in the magnets Fe and FeSn, at 1.7 and 2.6 times the measured."}, "notes": ["BoltzTraP2 interpolated the bands from 132 irreducible k-points. The sums over the Fermi surface are at 300 K, without spin–orbit coupling. The plasma frequency is Drude's, unscreened. All electrons are taken to have one mean free path λ, which isn't calculated. Correlations that make electrons heavier are left out."], "structure": {"cell": {"a": 3.237, "c": 14.665}, "sites": [["Sc", "2g", 0, 0, 0.3378], ["Sc", "2h", "1/3", "2/3", 0.1724], ["In", "1a", 0, 0, 0], ["Al", "1d", "1/3", "2/3", 0.5], ["N", "2i", "2/3", "1/3", 0.2531]], "relaxed_in": "r²SCAN", "starting_structure": "a calculated one from the Open Quantum Materials Database"}, "values": {"plasma_frequency_eV": 4.08, "rms_fermi_velocity_1e5_m_per_s": 4.56, "resistivity_times_mean_free_path_1e-16_ohm_m2": 14.3, "lowest_plasma_frequency_eV": 1.22, "highest_plasma_frequency_eV": 4.92, "resistivity_times_mean_free_path_along_best_axis_1e-16_ohm_m2": 9.91, "resistivity_times_mean_free_path_along_worst_axis_1e-16_ohm_m2": 137}, "ground_state": {"method": "r²SCAN", "program": "dft", "energy_above_hull_meV_per_atom": 100, "magnetic_order": "none"}, "notes_on_the_results": {"notes": ["The plasma frequency is 4.92 eV in the ab plane and 1.22 along c, with a root mean square of 4.08. On their own k-mesh, these sums have 0.51 states per eV and atom at the Fermi level.", "The resistivity times λ is 9.91 × 10⁻¹⁶ Ω m² in the ab plane and 137 along c, with a harmonic mean of 14.3."]}, "run_times": {"this_property": ["r²SCAN single point with band energies, 2 runs (8 atoms, 432 k-points): 25 s (bands at 132 k-points) and 29 s (bands at 72 k-points) on 4 vCPUs (Intel Xeon).", "r²SCAN single point with band energies (8 atoms, 432 k-points, bands at 320 k-points): 15 s on 16 vCPUs (AMD EPYC).", "BoltzTraP2, band interpolation and Boltzmann transport, 2 runs (8 atoms, 4 bands): 3 s (72 irreducible k-points) and 4 s (132 irreducible k-points) on 4 vCPUs (AMD EPYC).", "Together these used 8.1 vCPU-minutes."]}}